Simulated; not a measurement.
{"material": "amorphous SiO₂/largely crystalline HfO₂ with an oxide layer of 50% B and 50% Ca", "family": "dipole layers between amorphous silica and largely crystalline hafnia", "design": {"dopant": "Ca", "codopant": "B", "share": 50}, "added_cations_1e14_per_cm2": {"B": 3.63, "Ca": 3.63}, "method": "Learned potentials made this structure. NEP89 quenched the two films, and PET-MAD relaxed them, and then, with every mass set to 25 u, melted the middle of the stack at 5000 K, held it at 3200 K for 4.5 ps, cooled it to 1400 K in 9 ps and then to 100 K, and relaxed it. r²SCAN at 500 eV (PAW, Γ point, dipole correction) then relaxed it for up to 12 steps, towards 0.12 eV/Å. Atoms tagged 0 stayed where the potentials put them, and those tagged 2 moved as one body. The undoped stacks' and crystalline oxides' values were calculated beforehand in the DFT code, with the same PAW files. A threshold shift is the vacuum step of a blank, which is the same stack with a layer of HfO₂, less this stack's.", "check_against_measurements": "This method missed its check: for six elements, differences between mean shifts were 0.32 V off, where 0.25 was allowed and predicting no change gives 0.44. That supports a large change's direction, and not its size. The other quantities are unchecked. No measured shift was compared for B. No measured shift was compared for Ca.", "limits": "There is no silicon channel, gate metal or fixed charge, and the layer was put at the interface by hand. The potentials have no explicit long-range electrostatics. PET-MAD's energies favour large dipoles more than r²SCAN's do, so it probably exaggerates differences between layers. The slab's free faces can set its gap. The melt's height is fixed by an assumed volume for each oxide, which the added thickness mostly repeats.", "note": "This is one small glass. Its step scatters from glass to glass by 0.6 to 1.2 V, depending on the layer, so only the mean of many is a prediction. A state's shares are as the DFT code divides it among the atoms, and another division would give other shares.", "zero_of_the_shifts": "The blank only adds HfO₂ to HfO₂, which should shift nothing, yet its vacuum step lies 0.26 ± 0.05 V from that of the stack with no layer, for an unknown cause. So the zero of these shifts is unsure by about that much, and those from the blank were mostly more negative than the measured ones.", "threshold_shift_of_all_cells_V": {"mean": -0.657, "standard_error": 0.076, "cells": 128, "mean_from_the_stack_with_no_layer": -0.392}, "r2SCAN": {"vacuum_step_hafnia_less_silica_eV": -0.967, "slab_gap_eV": 4.322, "highest_filled_state_shares": {"Si": 0.0, "O": 0.95, "Hf": 0.03, "Ca": 0.01, "B": 0.01}, "lowest_empty_state_shares": {"Si": 0.0, "O": 0.39, "Hf": 0.61, "Ca": 0.0, "B": 0.0}, "threshold_shift_V": -0.886, "largest_force_left_eV_per_angstrom": 0.105, "dopants": {"B": {"effective_coordination_number": 2.72, "oxygen_bond_angstrom": 1.348, "share_of_its_oxygens_on_Si": 0.09, "share_of_its_oxygens_on_Hf": 0.82}, "Ca": {"effective_coordination_number": 4.12, "oxygen_bond_angstrom": 2.311, "share_of_its_oxygens_on_Si": 0.36, "share_of_its_oxygens_on_Hf": 0.57}}, "Si_O_Si_bridges": 46, "oxygens_on_one_Si": 4, "O_O_bonds": 0}, "structure_from_the_learned_potentials": {"cell_angstrom": [10.5, 10.5, 29.0], "elements": "Si Si Si O O O O O Si O O O O O O O O O Si O Si O O O Si O O O O O Si O Si O O Si Si O Si Si Si O O O Si O O O Si O O Si O Si Si O O O O O O O O Si O O O Si Si O Si Si Hf O O Hf Hf O Hf O O O O O O Hf O Hf O Hf Hf O O Hf Hf O O O O Hf O O Hf O O O O Hf Hf Hf O Hf O O O O O Hf O O O O O Hf O Hf Hf O Hf O O O Hf O Hf O O O O O Hf O O O Ca O O O O O B Ca O O B O B O Ca O B Ca", "tags": "101000110010010110110100101010110101100011110110011011010001100101011000122122212221121222221212122211121121112211112121112121221111222221211121111111111111111111", "positions_angstrom": [[5.585, 6.398, 10.989], [5.356, 6.507, 6.07], [5.506, 1.647, 9.419], [4.18, 5.397, 5.909], [1.628, 4.806, 5.838], [1.114, 8.47, 8.004], [4.563, 2.442, 10.491], [4.646, 3.763, 12.696], [8.049, 5.33, 6.282], [6.78, 2.412, 8.735], [0.095, 1.415, 12.668], [6.089, 2.103, 6.218], [2.906, 4.525, 8.134], [2.794, 1.943, 12.596], [0.042, 10.028, 6.206], [8.947, 3.304, 11.912], [7.015, 6.258, 11.595], [6.75, 5.894, 5.477], [3.329, 5.518, 9.349], [6.33, 9.247, 12.407], [1.043, 8.726, 6.412], [5.365, 7.811, 10.106], [2.514, 9.02, 5.853], [9.442, 9.755, 8.538], [0.371, 1.819, 9.675], [4.476, 9.098, 7.756], [4.474, 9.038, 17.682], [7.927, 3.803, 6.791], [1.844, 9.958, 12.611], [8.487, 1.21, 6.987], [9.837, 4.261, 10.949], [1.606, 1.142, 10.481], [0.017, 8.71, 9.162], [0.117, 5.307, 11.937], [3.513, 2.834, 6.197], [1.571, 1.003, 12.103], [9.176, 1.69, 11.878], [0.571, 7.324, 5.752], [4.574, 1.642, 6.57], [4.758, 7.742, 8.59], [4.304, 2.313, 12.087], [9.471, 1.282, 10.331], [6.157, 0.434, 10.298], [5.23, 1.099, 12.641], [0.358, 5.767, 6.191], [0.424, 3.389, 10.085], [0.8, 9.128, 10.481], [5.62, 6.753, 7.653], [9.351, 6.058, 8.717], [2.307, 5.428, 10.601], [8.942, 4.968, 9.822], [4.083, 9.208, 6.176], [4.823, 5.294, 10.009], [1.636, 5.851, 11.999], [9.804, 0.37, 7.41], [9.682, 7.387, 9.544], [4.896, 7.964, 5.451], [0.142, 5.61, 7.812], [4.504, 1.344, 8.174], [7.868, 0.921, 12.376], [2.433, 5.18, 13.297], [0.369, 1.413, 8.114], [4.37, 0.25, 5.752], [4.091, 5.144, 13.301], [9.456, 5.36, 5.455], [1.743, 7.446, 12.292], [3.315, 7.041, 8.757], [0.764, 8.764, 12.066], [6.453, 0.242, 11.91], [8.207, 6.273, 7.603], [3.06, 4.377, 6.51], [7.349, 2.369, 7.199], [5.682, 7.924, 16.49], [9.945, 5.209, 23.493], [6.448, 8.016, 23.548], [8.127, 10.342, 19.442], [1.198, 9.167, 23.117], [9.947, 10.459, 23.494], [8.196, 3.916, 23.122], [1.345, 3.613, 17.649], [1.197, 7.697, 21.727], [1.195, 5.173, 21.535], [2.946, 5.209, 23.488], [2.394, 8.139, 16.032], [8.12, 3.18, 17.88], [2.947, 1.333, 22.018], [1.352, 6.217, 17.711], [8.199, 9.166, 23.121], [6.444, 2.766, 23.549], [6.446, 1.33, 22.024], [1.196, 3.917, 23.116], [8.194, 2.446, 21.735], [9.867, 3.276, 16.007], [2.948, 6.583, 22.018], [8.286, 4.77, 19.437], [4.705, 10.422, 21.536], [6.356, 3.854, 15.899], [2.948, 8.019, 23.544], [4.702, 5.173, 21.537], [4.697, 3.917, 23.119], [9.655, 5.944, 15.424], [2.9, 6.422, 19.839], [1.283, 10.304, 19.44], [8.197, 7.696, 21.732], [8.731, 0.389, 17.542], [0.054, 8.949, 15.598], [8.196, 5.17, 21.538], [2.78, 7.735, 18.179], [8.38, 4.678, 16.142], [2.894, 2.453, 18.338], [4.699, 7.697, 21.73], [9.944, 1.331, 22.021], [6.338, 9.025, 19.723], [10.041, 3.63, 19.392], [2.914, 3.9, 19.724], [6.296, 4.041, 19.357], [8.196, 10.421, 21.539], [6.116, 2.583, 17.7], [6.446, 5.207, 23.495], [9.914, 0.794, 19.845], [4.964, 8.28, 14.839], [8.392, 8.331, 19.109], [1.195, 10.422, 21.534], [10.085, 2.355, 17.76], [9.95, 8.018, 23.544], [4.671, 10.25, 19.319], [4.7, 9.167, 23.119], [1.194, 2.446, 21.727], [1.128, 5.052, 19.345], [4.52, 1.251, 17.943], [6.529, 1.103, 19.633], [9.941, 6.134, 19.917], [6.448, 6.58, 22.022], [4.697, 2.448, 21.729], [9.946, 6.582, 22.02], [6.447, 10.457, 23.497], [2.948, 10.46, 23.487], [8.307, 5.788, 17.756], [2.945, 2.769, 23.542], [4.544, 6.496, 17.728], [4.562, 5.106, 19.228], [6.719, 6.636, 19.833], [9.947, 2.768, 23.546], [2.946, 1.126, 19.921], [4.142, 8.779, 12.981], [4.558, 5.164, 14.846], [9.826, 8.632, 12.636], [6.752, 1.068, 16.47], [1.289, 1.107, 17.888], [7.294, 9.205, 16.588], [5.808, 5.038, 15.443], [1.112, 4.964, 15.764], [4.376, 3.733, 17.666], [3.006, 9.137, 19.693], [7.153, 7.914, 19.551], [4.533, 6.427, 12.361], [7.578, 0.05, 16.749], [0.91, 8.728, 18.39], [9.73, 7.551, 17.363], [6.659, 6.115, 15.534], [1.238, 8.619, 15.782], [7.903, 7.701, 13.05]]}, "structure_after_r2SCAN": {"cell_angstrom": [10.5, 10.5, 29.0], "elements": "Si Si Si O O O O O Si O O O O O O O O O Si O Si O O O Si O O O O O Si O Si O O Si Si O Si Si Si O O O Si O O O Si O O Si O Si Si O O O O O O O O Si O O O Si Si O Si Si Hf O O Hf Hf O Hf O O O O O O Hf O Hf O Hf Hf O O Hf Hf O O O O Hf O O Hf O O O O Hf Hf Hf O Hf O O O O O Hf O O O O O Hf O Hf Hf O Hf O O O Hf O Hf O O O O O Hf O O O Ca O O O O O B Ca O O B O B O Ca O B Ca", "tags": "101000110010010110110100101010110101100011110110011011010001100101011000122122212221121222221212122211121121112211112121112121221111222221211121111111111111111111", "positions_angstrom": [[5.576, 6.398, 10.984], [5.356, 6.507, 6.07], [5.505, 1.659, 9.433], [4.18, 5.397, 5.909], [1.628, 4.806, 5.838], [1.114, 8.47, 8.004], [4.596, 2.49, 10.51], [4.607, 3.843, 12.755], [8.049, 5.33, 6.282], [6.78, 2.412, 8.735], [0.149, 1.476, 12.671], [6.089, 2.103, 6.218], [2.906, 4.525, 8.134], [2.844, 1.976, 12.601], [0.042, 10.028, 6.206], [8.933, 3.298, 11.884], [6.98, 6.241, 11.634], [6.75, 5.894, 5.477], [3.334, 5.517, 9.334], [6.365, 9.267, 12.416], [1.043, 8.726, 6.412], [5.362, 7.819, 10.104], [2.514, 9.02, 5.853], [9.442, 9.755, 8.538], [0.387, 1.834, 9.671], [4.476, 9.098, 7.756], [4.139, 9.596, 17.466], [7.927, 3.803, 6.791], [1.877, 10.0, 12.548], [8.487, 1.21, 6.987], [9.779, 4.264, 10.907], [1.652, 1.215, 10.472], [0.017, 8.71, 9.162], [0.03, 5.373, 11.843], [3.513, 2.834, 6.197], [1.618, 1.062, 12.094], [9.215, 1.689, 11.888], [0.571, 7.324, 5.752], [4.574, 1.642, 6.57], [4.758, 7.742, 8.59], [4.353, 2.376, 12.117], [9.518, 1.259, 10.349], [6.154, 0.45, 10.319], [5.31, 1.186, 12.653], [0.358, 5.767, 6.191], [0.38, 3.413, 10.046], [0.816, 9.201, 10.436], [5.62, 6.753, 7.653], [9.351, 6.058, 8.717], [2.258, 5.418, 10.53], [8.876, 4.959, 9.781], [4.083, 9.208, 6.176], [4.823, 5.294, 9.992], [1.554, 5.892, 11.883], [9.804, 0.37, 7.41], [9.711, 7.374, 9.557], [4.896, 7.964, 5.451], [0.142, 5.61, 7.812], [4.504, 1.344, 8.174], [7.92, 0.917, 12.391], [2.302, 5.197, 13.176], [0.369, 1.413, 8.114], [4.37, 0.25, 5.752], [3.95, 5.234, 13.229], [9.456, 5.36, 5.455], [1.714, 7.476, 12.173], [3.315, 7.041, 8.757], [0.781, 8.831, 12.014], [6.494, 0.265, 11.936], [8.207, 6.273, 7.603], [3.06, 4.377, 6.51], [7.349, 2.369, 7.199], [5.363, 8.47, 16.294], [9.64, 5.781, 23.258], [6.144, 8.588, 23.313], [7.822, 10.922, 19.204], [0.894, 9.739, 22.882], [9.642, 11.031, 23.259], [7.891, 4.488, 22.887], [1.053, 4.191, 17.424], [0.892, 8.269, 21.492], [0.891, 5.745, 21.3], [2.641, 5.781, 23.254], [2.009, 8.776, 15.846], [7.848, 3.698, 17.727], [2.642, 1.905, 21.784], [1.002, 6.792, 17.447], [7.894, 9.738, 22.887], [6.139, 3.338, 23.314], [6.141, 1.902, 21.789], [0.892, 4.489, 22.882], [7.89, 3.017, 21.5], [9.589, 3.847, 15.819], [2.643, 7.155, 21.784], [8.015, 5.322, 19.217], [4.401, 10.994, 21.301], [6.126, 4.347, 15.746], [2.643, 8.591, 23.309], [4.398, 5.745, 21.302], [4.393, 4.489, 22.884], [9.181, 6.434, 14.915], [2.569, 6.991, 19.595], [0.972, 10.887, 19.217], [7.893, 8.268, 21.498], [8.459, 0.927, 17.312], [-0.346, 9.531, 15.42], [7.891, 5.742, 21.304], [2.451, 8.316, 17.948], [8.074, 5.184, 15.913], [2.603, 3.034, 18.112], [4.395, 8.269, 21.496], [9.64, 1.903, 21.787], [6.025, 9.603, 19.489], [9.775, 4.194, 19.205], [2.615, 4.468, 19.504], [6.014, 4.633, 19.143], [7.892, 10.993, 21.304], [5.836, 3.106, 17.55], [6.142, 5.779, 23.261], [9.604, 1.391, 19.606], [4.519, 8.737, 14.707], [8.086, 8.912, 18.898], [0.891, 10.994, 21.3], [9.802, 2.913, 17.58], [9.645, 8.59, 23.31], [4.346, 10.806, 19.089], [4.396, 9.739, 22.885], [0.89, 3.018, 21.493], [0.831, 5.633, 19.112], [4.216, 1.805, 17.728], [6.229, 1.687, 19.402], [9.646, 6.713, 19.685], [6.144, 7.152, 21.788], [4.393, 3.019, 21.494], [9.642, 7.154, 21.786], [6.143, 11.029, 23.263], [2.644, 11.031, 23.252], [8.15, 6.304, 17.504], [2.64, 3.341, 23.308], [4.215, 7.064, 17.517], [4.263, 5.675, 19.007], [6.424, 7.213, 19.582], [9.643, 3.34, 23.311], [2.639, 1.699, 19.689], [4.127, 8.857, 12.685], [4.269, 5.515, 14.772], [9.86, 8.73, 12.608], [6.473, 1.636, 16.268], [0.996, 1.676, 17.665], [6.977, 9.764, 16.38], [5.514, 5.518, 15.359], [0.762, 5.496, 15.536], [4.11, 4.294, 17.466], [2.684, 9.706, 19.468], [6.845, 8.496, 19.329], [4.442, 6.472, 12.267], [7.286, 0.605, 16.531], [0.577, 9.303, 18.203], [9.41, 8.169, 17.207], [6.295, 6.638, 15.446], [0.851, 9.235, 15.588], [8.028, 7.663, 13.104]]}, "run_times": ["melt and quench of 2 cells with the learned potential PET-MAD, 64 runs (162 atoms): 2,116 to 6,489 s each on 4 vCPUs (AMD EPYC, Intel Xeon).", "r²SCAN relaxation, 128 runs (162 atoms): 113 to 1,052 s each on 16 vCPUs (AMD EPYC, Intel Xeon).", "HSE06 single point, 4 runs (162 atoms): 430 to 796 s each on 16 vCPUs (AMD EPYC, Intel Xeon)."]}